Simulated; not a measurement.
{"formula": "MgMn2AsO4", "space_group": "C2/c", "property": "relaxed structure and formation energy", "method": {"name": "r²SCAN+U (U = 1.7 eV on Mn)", "program": "dft", "known_error": "On oxides and halides with a U in our tests, it missed measured formation enthalpies by 0.03 eV per atom and volumes by 1% on average. Its competing phases and elements may have used any of our builds. Put on one zero, their energies agreed within 0.13 meV per atom in nine of ten, but about one magnetic run in fifty ended in another state."}, "notes": ["A learned potential took the relaxation's first steps, and DFT finished it. No distortion of lower symmetry was looked for, except any that an order of spins or orbitals brings, so the crystal may be unstable against one.", "The hull is built from a list of measured and predicted phases of these elements, in the same method. Most of those were relaxed by a learned potential and then loosely by DFT, which in a few left the potential's cell as it was.", "The energies of the metals with a U, and of O₂, F₂ and Cl₂, each have a shift that is fitted to measured formation enthalpies.", "A label such as Mn1 counts that element's sites, in the structure's order.", "The formation energy is relative to hcp Mg, Mn's fitted energy, black As (not its usual form) and O₂'s fitted energy.", "Our list of phases has no other structure of this formula, so none was compared.", "r²SCAN+U can choose the wrong magnetic order, or give one to a crystal that really has none."], "caution": "Some of these results are doubtful; see the notes after them.", "values": {"formation_energy_eV_per_atom": -1.688, "energy_above_hull_meV_per_atom": 378, "band_gap_eV": 0.0, "states_at_fermi_level_per_eV_per_atom": 0.017, "unenhanced_sommerfeld_coefficient_mJ_per_K2_per_mol_of_atoms": 0.04, "density_g_per_cm3": 4.89, "volume_Å3_per_atom": 11.6, "magnetic_order": "antiferromagnetic", "kind_of_order_is_decided_in_this_method": true, "net_moment_μB_per_formula_unit": 0.0, "dimensions_of_bonding": 3, "is_polar": false, "nearest_neighbours_Å": {"Mg–O": 2.06, "Mn–O": 2.09, "As–O": 2.13}, "neighbours": {"Mg": "6 O (2 at 2.06, 2 at 2.14 and 2 at 2.56 Å) [MgO₆ octahedron, uneven bonds, angles 77 to 103°]", "Mn1": "6 O (2 at 2.09, 2 at 2.16 and 2 at 2.20 Å) [MnO₆ octahedron, angles 85 to 95°]", "Mn2": "6 O (2 at 2.11, 2 at 2.31 and 2 at 2.60 Å) [MnO₆ octahedron, uneven bonds, angles 78 to 102°]", "As": "4 O (2 at 2.13 and 2 at 2.14 Å) [AsO₄ square]", "O1": "2 Mg at 2.06 and 2.56 Å, 3 Mn (1 at 2.11, 1 at 2.20 and 1 at 2.60 Å) and 1 As at 2.14 Å", "O2": "3 Mn (1 at 2.09, 1 at 2.16 and 1 at 2.31 Å), 1 As at 2.13 Å and 1 Mg at 2.14 Å"}, "shortest_distances_of_other_pairs_Å": {"Mg–Mn": 3.01, "Mn–Mn": 3.01, "Mg–Mg": 3.5}, "lowest_mixture_of_other_formulas": [{"formula": "Mn3O4", "space_group": "I4_1/amd", "share_of_atoms": 0.583, "formation_energy_eV_per_atom": -2.061}, {"formula": "MgO", "space_group": "Fm-3m", "share_of_atoms": 0.194, "formation_energy_eV_per_atom": -3.047, "structure_is_from": "the Materials Project"}, {"formula": "Mg2As2O5", "space_group": "P-1", "share_of_atoms": 0.125, "formation_energy_eV_per_atom": -2.174, "structure_is_by_analogy": true}, {"formula": "As", "share_of_atoms": 0.097}], "energy_above_that_mixture_meV_per_atom": 378}, "structure": {"cell": {"a": 8.346, "b": 8.669, "c": 6.262, "beta": 125.02}, "sites": [["Mg", "4c", 0.25, 0.25, 0], ["Mn", "4a", 0, 0, 0], ["Mn", "4d", 0.25, 0.25, 0.5], ["As", "4b", 0, 0.5, 0], ["O", "8f", 0.001, 0.2536, -0.0042], ["O", "8f", 0.2098, 0.0096, 0.9025]], "relaxed_in": "r²SCAN+U (U = 1.7 eV on Mn)", "before_relaxation": {"source": "a calculated one from the Alexandria database", "space_group": "C2/c", "cell": {"a": 8.471, "b": 8.754, "c": 6.374, "beta": 125.51}, "sites": [["Mg", "4c", 0.25, 0.25, 0], ["Mn", "4a", 0, 0, 0], ["Mn", "4d", 0.25, 0.25, 0.5], ["As", "4b", 0, 0.5, 0], ["O", "8f", 0.0047, 0.2538, 0.0007], ["O", "8f", 0.2102, 0.0085, 0.9043]]}}, "notes_on_the_results": {"notes": ["The states at the Fermi level are averaged over about 0.1 eV. The mesh of k-points doesn't resolve so few, so they and the Sommerfeld coefficient are only rough.", "Through its 6 O, Mg shares edges with 2 Mg, 6 Mn and 2 As, and corners with 6 Mn and 2 As. Through its 6 O, Mn1 shares edges with 4 Mg and 6 Mn, and corners with 6 As. Through its 6 O, Mn2 shares edges with 2 Mg, 6 Mn and 2 As, and corners with 6 Mg and 2 As. Through its 4 O, As shares edges with 2 Mg and 2 Mn, and corners with 2 Mg and 8 Mn.", "Occupations of the d shells' natural orbitals, out of 1 for each spin, with U = 1.7 eV on Mn: Mn1, majority 1.00 × 2, 0.99, 0.98, 0.96 and minority 0.12, 0.10, 0.04 × 3; Mn2, majority 1.00 × 3, 0.99, 0.98 and minority 0.11, 0.06, 0.04 × 2, 0.03.", "The electrons with a U may settle in several states, and this is the lowest that a search found in this cell.", "It has no gap, as the valence and conduction bands overlap, by at least 0.11 eV.", "The crystal comes out as a metal with its U, which suits insulators: a U favours moments, and an order of charges or orbitals that would open a gap can be missed."]}, "run_times": {"relaxation_and_ground_state": ["The learned potential PET-OMat, first guess at the structure, which DFT may not use (16 atoms): 11 s on 4 vCPUs (AMD EPYC).", "r²SCAN+U single point, 4 runs (16 atoms, spin-polarised): from 14 s to 25 s (both of those: 60 k-points) on 4 vCPUs (AMD EPYC), summing to 69 s.", "r²SCAN+U single point, 22 runs (spin-polarised): from 11 s (16 atoms, 120 k-points, light settings) to 43 s (16 atoms, 448 k-points) on 16 vCPUs (AMD EPYC), summing to 7.8 min.", "r²SCAN+U search for the lowest filling of the orbitals, 2 runs (16 atoms, 16 k-points, spin-polarised, light settings): 18 to 46 s each on 4 vCPUs (AMD EPYC).", "r²SCAN+U relaxation, 3 runs (16 atoms, spin-polarised): from 40 s (6×6×6 k-mesh, 7 steps) to 89 s (448 k-points, 7 steps) on 16 vCPUs (AMD EPYC), summing to 3.0 min.", "r²SCAN+U single point with band energies, 3 runs (16 atoms, 448 k-points, spin-polarised): from 47 s (bands at 45 k-points) to 60 s (bands at 376 k-points) on 16 vCPUs (AMD EPYC), summing to 2.7 min.", "Together these used 3.7 vCPU-hours."]}}